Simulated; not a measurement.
{"formula": "K3PaU2As6", "space_group": "C2/m", "property": "band gap", "method": {"name": "HSE06, without phonons or spin–orbit coupling", "program": "dft", "known_error": "We have no test on such magnets, and in our tests on four magnetic dioxides of actinides HSE06 missed the measured gap by 0.3 eV on average."}, "notes": ["Spin–orbit coupling, which is left out, splits a partly filled f shell, and may change this gap markedly.", "Coordinates of k are in the reciprocal axes of the conventional cell.", "The remaining notes are on the crystal's structure and ground state.", "Few compounds of Pa have been made, so a missing competing phase is likelier than usual.", "A partly filled 5f shell has several states in r²SCAN, and a calculation can end in one that is up to 0.1 eV per atom above the lowest, with another gap and another ranking of the magnetic orders.", "The ground state's moments on uranium are the spins alone, without the orbital moments that spin–orbit coupling brings. The real moments on uranium, and their order, may be quite different, or they may vanish.", "r²SCAN+rVV10 can choose the wrong magnetic order, or give one to a crystal that really has none."], "values": {"band_gap_eV": 1.13, "gap_type": "indirect", "valence_top_at": "zone-boundary point k = (0, 1, 0)", "conduction_bottom_at": "zone-boundary point k = (0, 0, 0.5)", "least_direct_gap_eV": 1.44, "least_direct_gap_at": "zone-boundary point k = (0, 0, 0.5)", "band_gap_with_spin_orbit_eV": null}, "structure": {"cell": {"a": 7.357, "b": 12.743, "c": 7.897, "beta": 108.09}, "sites": [["K", "2a", 0, 0, 0], ["K", "4g", 0, 0.3334, 0], ["Pa", "2d", 0, 0.5, 0.5], ["U", "4h", 0, 0.1666, 0.5], ["As", "4i", 0.2283, 0, 0.6896], ["As", "8j", 0.2306, 0.3325, 0.6895]], "relaxed_in": "r²SCAN+rVV10", "starting_structure": "a calculated one from the Alexandria database"}, "ground_state": {"method": "r²SCAN+rVV10", "program": "dft", "energy_above_hull_meV_per_atom": 26, "band_gap_eV": 0.86, "band_gap_with_spin_orbit_eV": 0.77, "magnetic_order": "antiferromagnetic"}, "notes_on_the_results": {"notes": ["HSE06 with spin–orbit coupling isn't set up here for magnets. The change that the coupling makes in r²SCAN+rVV10 would leave a gap of 1.04 eV, but what it does to this partly filled shell there needn't hold in HSE06."]}, "run_times": {"this_property": ["HSE06 single point with band energies, 2 runs (12 atoms, 3×3×3 k-mesh, bands at 5 k-points, spin-polarised): 11 to 12 min each on 16 vCPUs (Intel Xeon).", "PBEsol+U single point, 2 runs (12 atoms, 8 k-points, spin-polarised): 58 s to 5.0 min each on 4 vCPUs (Intel Xeon).", "PBEsol+U search for the lowest filling of the orbitals (12 atoms, 8 k-points, spin-polarised, light settings): 67 s on 4 vCPUs (Intel Xeon).", "Together these used 6.6 vCPU-hours."]}}